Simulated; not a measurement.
{"material": "monolayer WS₂ on Ti₂CCl₂", "family": "contacts to monolayer semiconductors", "design": {"channel": "WS2", "contact": "Ti2CCl2", "face": null}, "system": "monolayer WS₂ on Ti₂CCl₂", "channel": "WS₂", "contact": "Ti₂CCl₂", "contact_structure": "chlorine-ended MXene", "contact_face": "(0001)", "method": "One unstrained sheet on a slab of the contact, relaxed in r²SCAN+rVV10 by our DFT code, with 0.1 eV of Gaussian smearing, from a structure that the learned potential PET-MAD had chosen and relaxed. The free sheet's HSE06 band edges, with spin–orbit shifts from r²SCAN in VASP, are placed by the electrostatic potential at the sheet's innermost atoms. The values are the cells' weighted mean.", "check_against_measurements": {"summary": "Against published spectra of 18 monolayers on clean conductors (such as those of Bruix et al.), hole barriers were 0.20 eV off (root mean square, and 0.64 at worst), and the change from one channel to another 0.13 eV off, while three monolayer transistors' electron barriers (Xing et al. and Liu et al.) were 0.16 to 0.63 eV under the calculated ones. The change from one contact to another is much less sure: in those spectra it was 0.23 eV off, no better than predicting no change (0.20), and in devices, mostly of thicker flakes that were calculated as one sheet, it was 0.34 eV off against 0.42, a gain that rests on one laboratory's series, with only 5 of 14 large calculated changes measured at half their size or more. One more measured contact gave no result, as its relaxation didn't settle. A later comparison, with one spectrum each of MoSSe, WSSe, PtTe₂, phosphorene, arsenene and PbI₂ (such as that of Sakano et al.), was worse: their hole barriers were 0.38 eV off (0.73 for phosphorene), and a change of channel 0.41 eV, against 0.73 for predicting none. Beyond those, only the dichalcogenides of Mo and W, PtSe₂, InSe and GaSe were compared. The other properties, the metallic compounds and most of the other contacts weren't.", "properties": {"electron barrier": {"bar": "missed, with an error of 0.23 eV in a change of contact in spectra, against 0.20 for predicting no change, though it met the bar in devices and, over all the spectra, for a change of channel", "least_change_taken_as_resolved": "0.45 eV"}, "hole barrier": {"bar": "missed, with an error of 0.23 eV in a change of contact in spectra, against 0.20 for predicting no change, though it met the bar in devices and, over all the spectra, for a change of channel", "least_change_taken_as_resolved": "0.45 eV"}}, "failed": {"a barrier's change between two contacts, against spectra": "an error in a change of 0.23 eV, against a bar of 0.40 and 0.20 for predicting no change, though it beat that against devices"}}, "limits": "This is an ideal, clean and static contact to an undoped sheet, unlike a metal that is evaporated straight onto one. The free sheet's edges are moved rigidly, which leaves out the contact's screening of the gap and the mixing of their states. Barriers read from transistors can be far lower. Only pure Fe, Co and Ni have spin, and no charge density wave is looked for. The sheet can shift one thin slab's work function by up to about 0.3 eV.", "definitions": "The electron barrier is the sheet's conduction edge less the Fermi level, and the hole barrier the Fermi level less its valence edge. The spacing is between the two facing planes of atoms. The work of separation parts the two without letting either relax.", "free_sheet": {"structure": "2H", "lattice_A": [3.17, 3.17], "ionisation_energy_eV": 5.89, "electron_affinity_eV": 3.823}, "values": {"electron_barrier_eV": 0.926, "hole_barrier_eV": 1.141, "work_function_of_slab_underside_eV": 4.624, "vacuum_level_change_on_adding_sheet_eV": 0.134, "rigid_work_of_separation_J_per_m2": 0.298, "spacing_between_outer_planes_A": 3.234}, "cells": [{"contact_thickness": "2 layers", "contact_strains": [-0.0141, -0.0141], "area_A2": 8.7, "weight": 0.649, "values": {"electron_barrier_eV": 0.859, "hole_barrier_eV": 1.208, "work_function_of_slab_underside_eV": 4.532, "vacuum_level_change_on_adding_sheet_eV": 0.159, "rigid_work_of_separation_J_per_m2": 0.319, "spacing_between_outer_planes_A": 3.162}, "largest_force_eV_per_A": 0.017, "structure_from_learned_potential": {"cell_A": [[3.17, 0.0, 0.0], [-1.585, 2.745, 0.0], [0.0, 0.0, 34.796]], "symbols": ["W", "S", "S", "Cl", "Ti", "C", "Ti", "Cl", "Cl", "Ti", "C", "Ti", "Cl"], "positions_A": [[0.008, 1.826, 26.235], [0.008, 3.657, 27.796], [0.01, 3.656, 24.674], [0.001, -0.001, 21.418], [1.586, 0.915, 19.741], [-0.0, 1.83, 18.622], [-0.001, 0.001, 17.497], [1.585, 0.915, 15.823], [0.0, 0.0, 12.601], [1.585, 0.915, 10.922], [0.0, 1.83, 9.802], [0.0, 0.0, 8.678], [1.585, 0.915, 7.0]]}, "structure_after_dft": {"cell_A": [[3.17, 0.0, 0.0], [-1.585, 2.745, 0.0], [0.0, 0.0, 34.796]], "symbols": ["W", "S", "S", "Cl", "Ti", "C", "Ti", "Cl", "Cl", "Ti", "C", "Ti", "Cl"], "positions_A": [[0.008, 1.83, 26.09], [0.008, 3.66, 27.653], [0.007, 3.66, 24.528], [0.0, 0.0, 21.366], [1.585, 0.915, 19.681], [0.0, 1.83, 18.585], [0.0, 0.0, 17.49], [1.585, 0.915, 15.804], [0.0, 0.0, 12.697], [1.585, 0.915, 11.011], [0.0, 1.83, 9.915], [0.0, 0.0, 8.82], [1.585, 0.915, 7.133]]}}, {"contact_thickness": "2 layers", "contact_strains": [0.0261, 0.0261], "area_A2": 113.1, "weight": 0.351, "values": {"electron_barrier_eV": 1.05, "hole_barrier_eV": 1.017, "work_function_of_slab_underside_eV": 4.794, "vacuum_level_change_on_adding_sheet_eV": 0.087, "rigid_work_of_separation_J_per_m2": 0.261, "spacing_between_outer_planes_A": 3.368}, "largest_force_eV_per_A": 0.012, "structure_from_learned_potential": {"cell_A": [[-3.17, 10.98, 0.0], [-7.924, -8.235, 0.0], [0.0, 0.0, 34.686]], "symbols": ["W", "S", "S", "W", "S", "S", "W", "S", "S", "W", "S", "S", "W", "S", "S", "W", "S", "S", "W", "S", "S", "W", "S", "S", "W", "S", "S", "W", "S", "S", "W", "S", "S", "W", "S", "S", "W", "S", "S", "Cl", "Cl", "Cl", "Cl", "Cl", "Cl", "Cl", "Cl", "Cl", "Cl", "Cl", "Cl", "Ti", "Ti", "Ti", "Ti", "Ti", "Ti", "Ti", "Ti", "Ti", "Ti", "Ti", "Ti", "C", "C", "C", "C", "C", "C", "C", "C", "C", "C", "C", "C", "Ti", "Ti", "Ti", "Ti", "Ti", "Ti", "Ti", "Ti", "Ti", "Ti", "Ti", "Ti", "Cl", "Cl", "Cl", "Cl", "Cl", "Cl", "Cl", "Cl", "Cl", "Cl", "Cl", "Cl", "Cl", "Cl", "Cl", "Cl", "Cl", "Cl", "Cl", "Cl", "Cl", "Cl", "Cl", "Cl", "Ti", "Ti", "Ti", "Ti", "Ti", "Ti", "Ti", "Ti", "Ti", "Ti", "Ti", "Ti", "C", "C", "C", "C", "C", "C", "C", "C", "C", "C", "C", "C", "Ti", "Ti", "Ti", "Ti", "Ti", "Ti", "Ti", "Ti", "Ti", "Ti", "Ti", "Ti", "Cl", "Cl", "Cl", "Cl", "Cl", "Cl", "Cl", "Cl", "Cl", "Cl", "Cl", "Cl"], "positions_A": [[-11.473, -1.945, 26.127], [-11.472, -0.112, 27.686], [-11.464, -0.114, 24.567], [-13.056, 0.801, 26.12], [-13.057, 2.631, 27.679], [-13.052, 2.63, 24.554], [-14.642, 3.543, 26.115], [-14.644, 5.372, 27.68], [-14.645, 5.376, 24.555], [-9.883, 0.798, 26.124], [-9.885, 2.631, 27.681], [-9.88, 2.625, 24.557], [-11.47, 3.542, 26.117], [-11.473, 5.371, 27.68], [-11.474, 5.371, 24.556], [-13.06, 6.286, 26.121], [-13.058, 8.116, 27.686], [-13.06, 8.118, 24.568], [-8.301, 3.544, 26.118], [-8.303, 5.374, 27.68], [-8.301, 5.374, 24.555], [-9.888, 6.286, 26.119], [-9.885, 8.116, 27.682], [-9.889, 8.113, 24.558], [-11.472, 9.03, 26.125], [-11.468, 10.863, 27.685], [-11.467, 10.856, 24.564], [-5.134, 3.545, 26.118], [-5.137, 5.375, 27.683], [-5.132, 5.381, 24.561], [-6.719, 6.291, 26.12], [-6.718, 8.121, 27.68], [-6.714, 8.121, 24.556], [-8.303, 9.032, 26.117], [-8.3, 10.863, 27.679], [-8.301, 10.86, 24.554], [-9.885, 11.777, 26.118], [-9.886, 13.609, 27.68], [-9.884, 13.607, 24.555], [-0.007, -0.002, 21.175], [-1.578, 5.492, 21.163], [-2.37, 2.284, 21.175], [-3.173, -0.919, 21.174], [-3.961, -4.124, 21.176], [-3.968, 7.768, 21.165], [-4.748, 4.565, 21.171], [-5.545, 1.373, 21.177], [-6.338, -1.823, 21.173], [-7.127, -5.029, 21.175], [-7.927, 3.658, 21.178], [-8.724, 0.463, 21.168], [-6.602, -6.862, 19.534], [-8.185, -1.368, 19.529], [-1.051, 3.66, 19.531], [-1.848, 0.457, 19.532], [-2.643, -2.747, 19.531], [-2.643, 9.151, 19.53], [-3.432, 5.945, 19.528], [-4.222, 2.743, 19.532], [-5.017, -0.455, 19.532], [-5.808, -3.658, 19.533], [-6.602, 5.03, 19.534], [-7.395, 1.833, 19.533], [-0.527, 1.829, 18.439], [-2.114, 7.319, 18.436], [-2.902, 4.115, 18.437], [-3.697, 0.914, 18.439], [-4.492, -2.288, 18.439], [-1.323, -1.375, 18.438], [-5.284, 6.401, 18.438], [-6.074, 3.201, 18.44], [-6.868, 0.003, 18.438], [-7.658, -3.201, 18.438], [-5.282, -5.491, 18.44], [-9.246, 2.288, 18.439], [-0.002, 0.001, 17.343], [-1.585, 5.49, 17.341], [-2.377, 2.287, 17.342], [-3.171, -0.914, 17.343], [-3.964, -4.118, 17.343], [-3.964, 7.777, 17.341], [-4.755, 4.574, 17.342], [-5.548, 1.374, 17.343], [-6.34, -1.828, 17.342], [-7.131, -5.031, 17.343], [-7.925, 3.661, 17.344], [-8.718, 0.46, 17.342], [-6.603, -6.862, 15.705], [-8.188, -1.372, 15.705], [-1.056, 3.66, 15.705], [-1.849, 0.458, 15.705], [-2.641, -2.745, 15.705], [-2.641, 9.15, 15.705], [-3.434, 5.947, 15.705], [-4.226, 2.745, 15.705], [-5.018, -0.458, 15.705], [-5.811, -3.66, 15.705], [-6.603, 5.032, 15.705], [-7.396, 1.83, 15.705], [0.0, 0.0, 12.475], [-1.585, 5.49, 12.475], [-2.377, 2.287, 12.475], [-3.17, -0.915, 12.475], [-3.962, -4.117, 12.475], [-3.962, 7.777, 12.475], [-4.754, 4.575, 12.475], [-5.547, 1.372, 12.475], [-6.339, -1.83, 12.475], [-7.132, -5.032, 12.475], [-7.924, 3.66, 12.475], [-8.716, 0.458, 12.475], [-6.603, -6.862, 10.832], [-8.188, -1.372, 10.832], [-1.056, 3.66, 10.832], [-1.849, 0.458, 10.832], [-2.641, -2.745, 10.832], [-2.641, 9.15, 10.832], [-3.434, 5.947, 10.832], [-4.226, 2.745, 10.832], [-5.018, -0.458, 10.832], [-5.811, -3.66, 10.832], [-6.603, 5.032, 10.832], [-7.396, 1.83, 10.832], [-0.528, 1.83, 9.738], [-2.113, 7.32, 9.738], [-2.905, 4.117, 9.738], [-3.698, 0.915, 9.738], [-4.49, -2.287, 9.738], [-1.321, -1.372, 9.738], [-5.283, 6.405, 9.738], [-6.075, 3.202, 9.738], [-6.867, 0.0, 9.738], [-7.66, -3.202, 9.738], [-5.283, -5.49, 9.738], [-9.244, 2.287, 9.738], [0.0, 0.0, 8.641], [-1.585, 5.49, 8.641], [-2.377, 2.287, 8.641], [-3.17, -0.915, 8.641], [-3.962, -4.117, 8.641], [-3.962, 7.777, 8.641], [-4.754, 4.575, 8.641], [-5.547, 1.372, 8.641], [-6.339, -1.83, 8.641], [-7.132, -5.032, 8.641], [-7.924, 3.66, 8.641], [-8.716, 0.458, 8.641], [-6.603, -6.862, 7.0], [-8.188, -1.372, 7.0], [-1.056, 3.66, 7.0], [-1.849, 0.458, 7.0], [-2.641, -2.745, 7.0], [-2.641, 9.15, 7.0], [-3.434, 5.947, 7.0], [-4.226, 2.745, 7.0], [-5.018, -0.458, 7.0], [-5.811, -3.66, 7.0], [-6.603, 5.032, 7.0], [-7.396, 1.83, 7.0]]}, "structure_after_dft": {"cell_A": [[-3.17, 10.98, 0.0], [-7.924, -8.235, 0.0], [0.0, 0.0, 34.686]], "symbols": ["W", "S", "S", "W", "S", "S", "W", "S", "S", "W", "S", "S", "W", "S", "S", "W", "S", "S", "W", "S", "S", "W", "S", "S", "W", "S", "S", "W", "S", "S", "W", "S", "S", "W", "S", "S", "W", "S", "S", "Cl", "Cl", "Cl", "Cl", "Cl", "Cl", "Cl", "Cl", "Cl", "Cl", "Cl", "Cl", "Ti", "Ti", "Ti", "Ti", "Ti", "Ti", "Ti", "Ti", "Ti", "Ti", "Ti", "Ti", "C", "C", "C", "C", "C", "C", "C", "C", "C", "C", "C", "C", "Ti", "Ti", "Ti", "Ti", "Ti", "Ti", "Ti", "Ti", "Ti", "Ti", "Ti", "Ti", "Cl", "Cl", "Cl", "Cl", "Cl", "Cl", "Cl", "Cl", "Cl", "Cl", "Cl", "Cl", "Cl", "Cl", "Cl", "Cl", "Cl", "Cl", "Cl", "Cl", "Cl", "Cl", "Cl", "Cl", "Ti", "Ti", "Ti", "Ti", "Ti", "Ti", "Ti", "Ti", "Ti", "Ti", "Ti", "Ti", "C", "C", "C", "C", "C", "C", "C", "C", "C", "C", "C", "C", "Ti", "Ti", "Ti", "Ti", "Ti", "Ti", "Ti", "Ti", "Ti", "Ti", "Ti", "Ti", "Cl", "Cl", "Cl", "Cl", "Cl", "Cl", "Cl", "Cl", "Cl", "Cl", "Cl", "Cl"], "positions_A": [[-11.471, -1.942, 26.037], [-11.47, -0.11, 27.596], [-11.463, -0.113, 24.475], [-13.053, 0.803, 26.027], [-13.055, 2.633, 27.586], [-13.05, 2.631, 24.459], [-14.639, 3.545, 26.021], [-14.643, 5.372, 27.588], [-14.644, 5.379, 24.462], [-9.88, 0.801, 26.033], [-9.882, 2.634, 27.59], [-9.879, 2.626, 24.464], [-11.468, 3.544, 26.024], [-11.47, 5.372, 27.589], [-11.474, 5.374, 24.462], [-13.057, 6.288, 26.03], [-13.056, 8.116, 27.597], [-13.06, 8.12, 24.478], [-8.298, 3.546, 26.024], [-8.301, 5.375, 27.587], [-8.3, 5.376, 24.459], [-9.886, 6.287, 26.025], [-9.882, 8.116, 27.59], [-9.89, 8.115, 24.465], [-11.47, 9.031, 26.035], [-11.464, 10.864, 27.594], [-11.468, 10.858, 24.472], [-5.132, 3.547, 26.026], [-5.136, 5.376, 27.593], [-5.131, 5.384, 24.469], [-6.717, 6.293, 26.026], [-6.716, 8.123, 27.588], [-6.713, 8.123, 24.462], [-8.301, 9.034, 26.023], [-8.298, 10.864, 27.585], [-8.3, 10.862, 24.458], [-9.882, 11.779, 26.025], [-9.884, 13.61, 27.587], [-9.883, 13.61, 24.46], [-0.007, -0.0, 21.1], [-1.578, 5.494, 21.085], [-2.37, 2.287, 21.099], [-3.173, -0.918, 21.102], [-3.961, -4.123, 21.101], [-3.967, 7.77, 21.087], [-4.748, 4.566, 21.094], [-5.546, 1.374, 21.102], [-6.338, -1.821, 21.097], [-7.126, -5.027, 21.101], [-7.926, 3.659, 21.104], [-8.724, 0.464, 21.09], [-6.603, -6.862, 19.454], [-8.187, -1.37, 19.447], [-1.054, 3.66, 19.45], [-1.849, 0.457, 19.452], [-2.643, -2.746, 19.45], [-2.644, 9.15, 19.448], [-3.433, 5.946, 19.446], [-4.224, 2.744, 19.451], [-5.018, -0.456, 19.452], [-5.81, -3.659, 19.452], [-6.603, 5.031, 19.452], [-7.396, 1.832, 19.452], [-0.527, 1.829, 18.382], [-2.113, 7.32, 18.378], [-2.904, 4.116, 18.38], [-3.697, 0.915, 18.382], [-4.491, -2.287, 18.382], [-1.322, -1.373, 18.38], [-5.284, 6.404, 18.38], [-6.074, 3.202, 18.382], [-6.867, 0.002, 18.38], [-7.658, -3.202, 18.38], [-5.282, -5.49, 18.383], [-9.245, 2.289, 18.381], [-0.0, 0.001, 17.312], [-1.584, 5.49, 17.31], [-2.376, 2.287, 17.312], [-3.17, -0.915, 17.312], [-3.962, -4.118, 17.312], [-3.963, 7.777, 17.31], [-4.754, 4.574, 17.311], [-5.546, 1.373, 17.312], [-6.338, -1.829, 17.312], [-7.13, -5.032, 17.312], [-7.924, 3.66, 17.312], [-8.716, 0.459, 17.311], [-6.603, -6.862, 15.665], [-8.188, -1.372, 15.665], [-1.056, 3.66, 15.665], [-1.849, 0.458, 15.665], [-2.641, -2.745, 15.665], [-2.641, 9.15, 15.665], [-3.434, 5.947, 15.665], [-4.226, 2.745, 15.665], [-5.018, -0.458, 15.665], [-5.811, -3.66, 15.665], [-6.603, 5.032, 15.665], [-7.396, 1.83, 15.665], [0.0, 0.0, 12.569], [-1.585, 5.49, 12.569], [-2.377, 2.287, 12.569], [-3.17, -0.915, 12.569], [-3.962, -4.117, 12.569], [-3.962, 7.777, 12.569], [-4.754, 4.575, 12.569], [-5.547, 1.372, 12.569], [-6.339, -1.83, 12.569], [-7.132, -5.032, 12.569], [-7.924, 3.66, 12.569], [-8.716, 0.458, 12.569], [-6.603, -6.862, 10.923], [-8.188, -1.372, 10.923], [-1.056, 3.66, 10.923], [-1.849, 0.458, 10.923], [-2.641, -2.745, 10.923], [-2.641, 9.15, 10.923], [-3.434, 5.947, 10.923], [-4.226, 2.745, 10.923], [-5.018, -0.458, 10.923], [-5.811, -3.66, 10.923], [-6.603, 5.032, 10.923], [-7.396, 1.83, 10.923], [-0.528, 1.83, 9.853], [-2.113, 7.32, 9.853], [-2.905, 4.117, 9.853], [-3.698, 0.915, 9.853], [-4.49, -2.287, 9.853], [-1.321, -1.372, 9.853], [-5.283, 6.405, 9.853], [-6.075, 3.202, 9.853], [-6.867, 0.0, 9.853], [-7.66, -3.202, 9.853], [-5.283, -5.49, 9.853], [-9.244, 2.287, 9.853], [0.0, 0.0, 8.784], [-1.585, 5.49, 8.784], [-2.377, 2.287, 8.784], [-3.17, -0.915, 8.784], [-3.962, -4.117, 8.784], [-3.962, 7.777, 8.784], [-4.754, 4.575, 8.784], [-5.547, 1.372, 8.784], [-6.339, -1.83, 8.784], [-7.132, -5.032, 8.784], [-7.924, 3.66, 8.784], [-8.716, 0.458, 8.784], [-6.603, -6.862, 7.136], [-8.188, -1.372, 7.136], [-1.056, 3.66, 7.136], [-1.849, 0.458, 7.136], [-2.641, -2.745, 7.136], [-2.641, 9.15, 7.136], [-3.434, 5.947, 7.136], [-4.226, 2.745, 7.136], [-5.018, -0.458, 7.136], [-5.811, -3.66, 7.136], [-6.603, 5.032, 7.136], [-7.396, 1.83, 7.136]]}}], "run_times": ["starting structure from the learned potential PET-MAD, 2 runs (13 to 159 atoms): 23 to 82 s each on 16 vCPUs (AMD EPYC).", "r²SCAN+rVV10 relaxation in our DFT code (13 atoms): 38 s on 16 vCPUs (AMD EPYC).", "r²SCAN+rVV10 single point in our DFT code (13 atoms): 31 s on 16 vCPUs (Intel Xeon).", "r²SCAN+rVV10 single points on the whole and its two parts in our DFT code (13 atoms): 17 s on 16 vCPUs (AMD EPYC).", "r²SCAN+rVV10 relaxation in our DFT code (159 atoms): 562 s on 60 vCPUs (AMD EPYC).", "r²SCAN+rVV10 single point in our DFT code (159 atoms): 345 s on 60 vCPUs (AMD EPYC).", "r²SCAN+rVV10 single points on the whole and its two parts in our DFT code (159 atoms): 158 s on 60 vCPUs (AMD EPYC)."]}